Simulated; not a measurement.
{"formula": "Sr8PtN4", "space_group": "R-3m", "property": "electric field gradients and quadrupole couplings", "method": {"name": "r²SCAN+rVV10", "program": "dft", "known_error": "In our tests on 74 crystals, 83 quadrupole couplings of various elements lay typically 10% from the measured ones, and within 25% four times in five, though small ones can be far off."}, "notes": ["The gradients are for atoms at rest. Vzz is the tensor's principal value of largest size. A coupling is the size of eQVzz/h, for the isotope's tabulated quadrupole moment Q (Stone, IAEA, INDC(NDS)-0833, 2021). A site's number counts its element's sites in the structure's order.", "Spin–orbit coupling is left out, which can move the gradients at and beside Pt. In our tests it moved some heavy elements' by next to nothing, and Bi's in Bi₂Se₃ by over half."], "caution": "Some of these results are doubtful; see the notes after them.", "structure": {"cell": {"a": 7.644, "c": 21.09}, "sites": [["Sr", "6c", 0, 0, 0.229], ["Sr", "18h", 0.1645, 0.8355, 0.1014], ["Pt", "3a", 0, 0, 0], ["N", "3b", 0, 0, 0.5], ["N", "9d", 0.5, 0, 0.5]], "relaxed_in": "r²SCAN+rVV10", "starting_structure": "a calculated one from the Alexandria database"}, "values": {"sites": {"Sr1": {"Vzz_1e21_V_per_m2": 2.58, "asymmetry": 0.0, "isotope": "87Sr", "quadrupole_coupling_size_MHz": 19.0, "highest_NQR_line_MHz": 3.17}, "Sr2": {"Vzz_1e21_V_per_m2": -5.66, "asymmetry": 0.39, "isotope": "87Sr", "quadrupole_coupling_size_MHz": 41.7, "highest_NQR_line_MHz": 6.87}, "Pt": {"Vzz_1e21_V_per_m2": null}, "N1": {"Vzz_1e21_V_per_m2": 1.66, "asymmetry": 0.0, "Vzz_axis": "along c", "isotope": "14N", "quadrupole_coupling_size_MHz": 0.822, "highest_NQR_line_MHz": 0.616}, "N2": {"Vzz_1e21_V_per_m2": 0.6, "asymmetry": 0.44, "Vzz_axis": "along c", "isotope": "14N", "quadrupole_coupling_size_MHz": 0.299, "highest_NQR_line_MHz": 0.257}}}, "ground_state": {"method": "r²SCAN+rVV10", "program": "dft", "energy_above_hull_meV_per_atom": 19, "magnetic_order": "none"}, "notes_on_the_results": {"notes": ["In 10²¹ V/m², Vzz comes out as +7.11 (asymmetry 0.00) at Pt. That isn't given as a value, since it's what is left of large parts that cancel, on which our codes have disagreed.", "By Löwdin's projections, N1's p orbital along the axis of Vzz holds 1.36 electrons, and the two across it 1.41 each on average; N2's p orbital along the axis of Vzz holds 1.40 electrons, and the two across it 1.40 each on average. These counts move charge from anions to cations, so they compare only between sites with like neighbours, and to about 0.03 electron. In our tests an imbalance of under 0.2 electron followed the gradient poorly.", "At Sr1 and Sr2, a coarser mesh of k-points may change the gradient by up to a quarter, or by 0.04 × 10²¹ V/m² where it is small.", "The remaining notes are on the crystal's structure and ground state.", "The ground state's bands, in r²SCAN+rVV10, touch or overlap only slightly, and that functional can close a real gap."]}, "run_times": {"this_property": ["r²SCAN+rVV10 single point with electric field gradients, 2 runs (13 atoms): 16 s (320 k-points) and 21 s (675 k-points) on 16 vCPUs (AMD EPYC).", "r²SCAN+rVV10 single point (13 atoms, 320 k-points): 13 s on 16 vCPUs (AMD EPYC).", "Together these used 13 vCPU-minutes."]}}